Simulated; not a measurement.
{"formula": "LaPt3Ga2", "space_group": "P6/mmm", "property": "electric field gradients and quadrupole couplings", "method": {"name": "r²SCAN", "program": "dft", "known_error": "These runs use's own PAW data, which differ from the ground state's."}, "notes": ["The gradients are for atoms at rest. Vzz is the tensor's principal value of largest size. A coupling is the size of eQVzz/h, for the isotope's tabulated quadrupole moment Q (Stone, IAEA, INDC(NDS)-0833, 2021).", "Spin–orbit coupling is left out, which can move the gradients at and beside Pt. In our tests it moved some heavy elements' by next to nothing, and Bi's in Bi₂Se₃ by over half.", "We haven't compared a gradient at Pt with measurement, so the known error doesn't cover it."], "caution": "Some of these results are doubtful; see the notes after them.", "structure": {"cell": {"a": 5.632, "c": 3.997}, "sites": [["La", "1a", 0, 0, 0], ["Pt", "3g", 0.5, 0, 0.5], ["Ga", "2c", "1/3", "2/3", 0]], "relaxed_in": "r²SCAN", "starting_structure": "a calculated one from the Materials Project"}, "values": {"sites": {"La": {"Vzz_1e21_V_per_m2": 1.77, "asymmetry": 0.0, "isotope": "139La", "quadrupole_coupling_size_MHz": 8.82, "highest_NQR_line_MHz": 1.89}, "Pt": {"Vzz_1e21_V_per_m2": 3.71, "asymmetry": 0.56, "Vzz_axis": "along c"}, "Ga": {"Vzz_1e21_V_per_m2": -7.73, "asymmetry": 0.0, "isotope": "69Ga", "quadrupole_coupling_size_MHz": 31.9, "highest_NQR_line_MHz": 16.0}}}, "ground_state": {"method": "r²SCAN", "program": "dft", "energy_above_hull_meV_per_atom": 0, "magnetic_order": "none"}, "notes_on_the_results": {"notes": ["At Pt, a coarser mesh of k-points changes the gradient by 19%.", "By Löwdin's projections in the DFT code, Pt's d orbitals hold 8.96 electrons, and dxy + dx²−y² − (dxz + dyz)/2 − dz² is −0.02, with z along the axis of Vzz. These counts move charge from anions to cations, so they compare only between sites with like neighbours, and to about 0.03 electron. A positive imbalance makes Vzz more positive, but uneven p orbitals, which aren't counted, often outweigh it.", "The gradient at Pt is what is left of large parts that cancel.", "At La and Ga, a coarser mesh of k-points may change the gradient by up to a quarter, or by 0.04 × 10²¹ V/m² where it is small."]}, "run_times": {"this_property": ["r²SCAN single point with electric field gradients (6 atoms, 4,725 k-points): 39 s on 4 vCPUs (Intel Xeon).", "r²SCAN single point with electric field gradients on a coarser k-mesh as a check (6 atoms, 2,304 k-points): 32 s on 4 vCPUs (Intel Xeon).", "r²SCAN single point (6 atoms, 972 k-points): 16 s on 4 vCPUs (AMD EPYC).", "Together these used 5.8 vCPU-minutes."]}}